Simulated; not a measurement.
{"guest": "Mg", "face": "CoSi(100)", "about": "Mg in place of Co, from the face inwards. That bears on whether it gathers at the face of a growing film of CoSi, or is buried in it. The face was cut from the crystal with a = 4.42 Å, with Co and Si outermost. In r²SCAN+rVV10 a thinner clean slab has a lower magnetic state, which isn't used.", "method": "Plane-wave PAW DFT in VASP 6.6.1, with its usual datasets at 450 eV. rev-vdW-DF2 made the structures, from the proposals of the learned potential PET-MAD. RPBE, BEEF-vdW and r²SCAN+rVV10 are single points on those, with all lengths scaled to each one's own lattice. The face is an ideal one, in a small cell with no other defect, and energies are electronic unless they say otherwise. The slab is Co40Si40, 9.7 Å thick with its lowest 24 atoms held, in a cell of 0.78 nm² by 23.3 Å. Its k-mesh is 3×3 for structures and 4×4 shifted for energies, which are extrapolated from a Gaussian smearing of 0.2 eV, and have a dipole correction. The slab's runs have no spin, and each state was tested for a magnet from one start in rev-vdW-DF2. Against rev-vdW-DF2's, lengths are +0.9% in RPBE, +0.3% in BEEF-vdW, -0.9% in r²SCAN+rVV10. The guest is counted from solid Mg, and the atom that it replaces from ferromagnetic solid Co, which needn't be in equilibrium with this compound.", "search": "One Co atom was replaced in each of 4 of its planes. At each site, PET-MAD relaxed 32 starts up to 1.5 Å off the site, and DFT the lowest one or two that stayed within 2.4 Å of it and left the other atoms on theirs. Any structure in which whole planes of the film had slid was set aside, even if lower, since these values are for the unfaulted film. The guest may be lower between the atoms, on top of the face, or where a neighbour has filled the site, none of which is sought here, and nor is any barrier.", "known_errors": ["Our check against measurements, mostly quoted ones, had only lone atoms in pure metals, with no halogen and only two on a lattice site. It added the interstitials' zero-point energies. For the deepest H's energy against the enthalpy of solution in the bulk, in 14 cases (H), rev-vdW-DF2 was off by a mean 0.11 eV (24% of their mean size), and by 21% in the changes between them, which met our mark. The first figure is 42% in RPBE, 52% in BEEF-vdW and 23% in r²SCAN+rVV10. For the face's state against the deepest, beside the enthalpy of segregation, in 15 cases (C, S, Si and H), rev-vdW-DF2 was off by a mean 0.29 eV (23% of their mean size), and by 56% in the changes between them, which missed our mark. The first figure is 25% in RPBE, 25% in BEEF-vdW and 30% in r²SCAN+rVV10. Those on a lattice site were off by 0.70 eV (50%) and 0.75 eV (79%), against measurements that we had marked beforehand as weak.", "In random samples, the differences between a case's states and tops moved by a mean 0.01 eV (1% of their mean size) and at most 0.10 eV, in 174 cases, with two more k-points each way in rev-vdW-DF2. Lone atoms' formation energies then moved by a mean 0.01 eV (1% of their mean size) and at most 0.14 eV, in 171 cases. The Bader charges' grid wasn't tested.", "Our DFT code, a second code with its own datasets, differed on the energies between states and tops by a mean 0.02 eV (1% of their mean size) and at most 0.14 eV, in 122 cases, and in r²SCAN+rVV10 by a mean 0.02 eV (1% of their mean size) and at most 0.15 eV, in 122 cases. It didn't repeat the formation energies.", "On lattice sites, a larger slab moved those differences in rev-vdW-DF2 by a mean 0.11 eV (13% of their mean size) and at most 0.53 eV, in 18 cases, and the formation energies by a mean 0.09 eV (5% of their mean size) and at most 0.59 eV, in 20 cases.", "Between the atoms, a larger slab moved those differences in rev-vdW-DF2 by a mean 0.08 eV (4% of their mean size) and at most 0.37 eV, in 9 cases, and the formation energies by a mean 0.05 eV (4% of their mean size) and at most 0.20 eV, in 9 cases.", "With three times the starts, on the same potential, 1 of 119 states and 1 of 15 tops were new or over 0.05 eV lower."], "sites": [{"site_under_the_outermost_atoms_Å": 0.1, "the_guest_lies": "beside or over the vacancy, rather than in it", "formation_energy_eV": {"rev-vdW-DF2": 0.17, "RPBE": 0.39, "BEEF-vdW": 0.32, "r²SCAN+rVV10": 0.07, "range": "0.32 eV, 135% of their mean size", "signs": "agree"}, "energy_over_that_at_4.3_Å_eV": {"rev-vdW-DF2": -2.05, "RPBE": -1.85, "BEEF-vdW": -1.96, "r²SCAN+rVV10": -2.24, "range": "0.39 eV, 19% of their mean size", "signs": "agree"}, "in_rev-vdW-DF2": {"move_off_the_site_Å": 0.8, "height_over_the_clean_face's_outermost_atoms_Å": 0.72, "nearest_neighbours_Å": {"Si": [2.59, 2.63, 2.7, 2.85, 3.07], "Co": [2.82, 2.93]}, "bader_charge_e": 1.37, "largest_move_of_a_film_atom_Å": 0.18, "it_and_its_neighbours_Å": "Mg 0.00 0.00 0.72; Si -2.10 -0.12 -0.79; Si 1.07 2.31 0.05; Si 1.04 -2.39 0.03; Co -1.15 2.08 -0.79; Si 2.45 -0.09 -0.73; Co -1.12 -2.21 -0.84; Si 0.20 -0.96 -2.19"}}, {"site_under_the_outermost_atoms_Å": 0.9, "the_guest_lies": "beside or over the vacancy, rather than in it", "formation_energy_eV": {"rev-vdW-DF2": 0.54, "RPBE": 0.76, "BEEF-vdW": 0.76, "r²SCAN+rVV10": 0.46, "range": "0.30 eV, 48% of their mean size", "signs": "agree"}, "energy_over_that_at_4.3_Å_eV": {"rev-vdW-DF2": -1.68, "RPBE": -1.48, "BEEF-vdW": -1.52, "r²SCAN+rVV10": -1.85, "range": "0.37 eV, 23% of their mean size", "signs": "agree"}, "in_rev-vdW-DF2": {"move_off_the_site_Å": 1.84, "height_over_the_clean_face's_outermost_atoms_Å": 0.97, "nearest_neighbours_Å": {"Si": [2.55, 2.6, 2.86, 2.89], "Co": [2.76, 2.79]}, "bader_charge_e": 1.38, "largest_move_of_a_film_atom_Å": 0.35, "it_and_its_neighbours_Å": "Mg 0.00 0.00 0.97; Si 2.33 0.04 -0.07; Si -2.48 -0.07 0.19; Co 1.38 -2.16 -0.06; Co 1.40 2.18 -0.08; Si -0.82 -2.27 -0.56; Si -0.74 2.20 -0.74"}}, {"site_under_the_outermost_atoms_Å": 3.0, "the_guest_lies": "in the site", "formation_energy_eV": {"rev-vdW-DF2": 1.81, "RPBE": 1.85, "BEEF-vdW": 1.91, "r²SCAN+rVV10": 1.83, "range": "0.10 eV, 5% of their mean size", "signs": "agree"}, "energy_over_that_at_4.3_Å_eV": {"rev-vdW-DF2": -0.41, "RPBE": -0.39, "BEEF-vdW": -0.37, "r²SCAN+rVV10": -0.48, "range": "0.11 eV, 27% of their mean size", "signs": "agree"}, "in_rev-vdW-DF2": {"move_off_the_site_Å": 0.22, "height_over_the_clean_face's_outermost_atoms_Å": -2.85, "nearest_neighbours_Å": {"Si": [2.49, 2.53, 2.53, 2.54, 2.56, 2.57, 2.74], "Co": [2.53, 2.57, 2.66, 2.67, 2.77, 2.85]}, "bader_charge_e": 1.51, "largest_move_of_a_film_atom_Å": 0.4, "it_and_its_neighbours_Å": "Mg 0.00 0.00 -2.85; Si -2.37 0.01 -2.11; Si 0.93 2.35 -2.95; Si 0.87 -2.37 -2.94; Co 0.90 -1.30 -0.86; Si -1.40 -1.44 -4.40; Si 2.43 -0.02 -2.04; Co -1.26 2.12 -2.13; Si 0.01 0.79 -5.29; Co -1.31 -2.22 -2.17; Co 2.10 0.85 -4.25; Si 0.01 0.90 -0.26; Co -2.20 0.81 -4.32; Co 0.86 -1.36 -5.20"}}, {"site_under_the_outermost_atoms_Å": 4.3, "the_guest_lies": "in the site", "formation_energy_eV": {"rev-vdW-DF2": 2.23, "RPBE": 2.24, "BEEF-vdW": 2.28, "r²SCAN+rVV10": 2.31, "range": "0.08 eV, 4% of their mean size", "signs": "agree"}, "in_rev-vdW-DF2": {"move_off_the_site_Å": 0.05, "height_over_the_clean_face's_outermost_atoms_Å": -4.32, "nearest_neighbours_Å": {"Si": [2.48, 2.49, 2.5, 2.51, 2.55, 2.56, 2.57], "Co": [2.59, 2.61, 2.64, 2.69, 2.7, 2.71]}, "bader_charge_e": 1.51, "largest_move_of_a_film_atom_Å": 0.22, "it_and_its_neighbours_Å": "Mg 0.00 0.00 -4.32; Si -1.42 1.43 -2.87; Si -2.33 -0.01 -5.20; Si 0.86 2.34 -4.36; Si 0.02 -0.83 -1.95; Si 0.93 -2.38 -4.36; Si 2.38 -0.02 -5.25; Si 0.01 -0.90 -6.73; Co 2.09 -0.89 -3.08; Co -1.25 -2.10 -5.23; Co 0.90 1.27 -6.45; Co 0.85 1.34 -2.15; Co -2.21 -0.84 -3.01; Co -1.31 2.20 -5.21"}}], "doubts": ["Some of these results are doubtful; see the notes after them."], "notes_on_the_results": {"doubts": ["The clean slab may be a magnet, as its test with spin gave no usable energy."]}, "run_times": ["rev-vdW-DF2 single points on a crystal at several volumes in VASP, 3 runs (2 to 8 atoms): 432 to 525 s each on 16 vCPUs (AMD EPYC).", "RPBE single points on a crystal at several volumes in VASP, 3 runs (2 to 8 atoms): 32 to 93 s each on 16 vCPUs (AMD EPYC).", "BEEF-vdW single points on a crystal at several volumes in VASP, 3 runs (2 to 8 atoms): 399 to 598 s each on 16 vCPUs (AMD EPYC).", "r²SCAN+rVV10 single points on a crystal at several volumes in VASP, 3 runs (2 to 8 atoms): 168 to 354 s each on 16 vCPUs (AMD EPYC).", "a search with the learned potential PET-MAD, 5 runs (80 atoms): 59 to 114 s each on 16 vCPUs (AMD EPYC).", "rev-vdW-DF2 relaxation of a slab in VASP, with the learned potential PET-MAD choosing the steps, 6 runs (80 atoms): 666 to 1,248 s each on 16 vCPUs (AMD EPYC, Intel Xeon).", "rev-vdW-DF2 single point on a slab in VASP, with Bader's charges by critic2, 5 runs (80 atoms): 689 to 1,138 s each on 16 vCPUs (AMD EPYC, Intel Xeon).", "RPBE, BEEF-vdW and r²SCAN+rVV10 single points on a slab in VASP, 5 runs (80 atoms): 2,057 to 3,260 s each on 16 vCPUs (AMD EPYC, Intel Xeon).", "rev-vdW-DF2 test for spin in VASP, 5 runs (80 atoms): 2,155 to 7,568 s each on 16 vCPUs (AMD EPYC, Intel Xeon)."]}